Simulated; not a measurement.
{"formula": "CsLiCeS3", "space_group": "P2_1/m", "property": "Bader charges", "method": {"name": "r²SCAN+rVV10, with Bader's analysis of the density", "program": "our DFT code", "known_error": "In our tests on over 100 crystals, our DFT code's and VASP's mean charges of an element differed by 0.01 e in the median, and by about 0.3 e at most, in perchlorates, where our DFT code's match a calculation with all the electrons."}, "notes": ["Sites are numbered by element in the order of the structure's list, and are given only where an element's atoms differ by 0.05 e or more.", "A Bader charge is not an oxidation state: in a salt it's usually smaller, and in an alloy it also counts how the atoms share the space.", "Our own script averages the atoms' charges, and gives any maximum of the density on a bond between two like atoms of a non-metal or metalloid to those atoms.", "The remaining notes are on the crystal's structure and ground state.", "r²SCAN leaves the 4f electron of trivalent Ce at the Fermi level, which can make an insulator a metal. A partly filled 4f shell has several states in r²SCAN, and a calculation can end in one that is up to 0.1 eV per atom above the lowest.", "The gap in r²SCAN+rVV10 is typically 20 to 30% too narrow, by our tests."], "caution": "The crystal's structure or ground state is in some doubt; see the notes after the results.", "values": {"mean_charges_e": {"Cs": 0.82, "Li": 0.87, "Ce": 1.96, "S": -1.22}, "charges_of_unlike_sites_e": {"S1": -1.19, "S2": -1.12, "S3": -1.35}, "mean_basin_volumes_Å3": {"Cs": 37.9, "Li": 3.5, "Ce": 18.7, "S": 35.0}}, "structure": {"cell": {"a": 9.105, "b": 4.166, "c": 9.547, "beta": 109.12}, "sites": [["Cs", "2e", 0.2165, 0.25, 0.2613], ["Li", "2e", 0.0783, 0.25, 0.5965], ["Ce", "2e", 0.6818, 0.25, 0.1543], ["S", "2e", 0.133, 0.25, 0.8648], ["S", "2e", 0.5233, 0.25, 0.8512], ["S", "2e", 0.8067, 0.25, 0.4445]], "relaxed_in": "r²SCAN+rVV10", "starting_structure": "a calculated one from the Alexandria database"}, "ground_state": {"method": "r²SCAN+rVV10", "program": "our DFT code", "energy_above_hull_meV_per_atom": 18, "magnetic_order": "none"}, "notes_on_the_results": {"notes": ["The basins leave out 3% of the cell, where the density is under 0.001 electrons per bohr³.", "The remaining notes are on the crystal's structure and ground state.", "Its Ce comes out tetravalent, with no moment, which is doubtful in a compound without N, O, F or Cl: in our tests Ce was trivalent in all 30 such compounds that had a gap and a measured structure, though most of their formulas ask for that. So the real crystal, if it exists, may have moments on Ce, and then a narrower gap or none, whatever the method's usual error."]}, "run_times": {"this_property": ["Our DFT code, r²SCAN+rVV10 single point with Bader charges (12 atoms, 120 k-points): 18 s on 16 vCPUs (Intel Xeon)."]}}